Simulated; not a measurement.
{"formula": "Rb2TcCl6", "space_group": "Fm-3m", "property": "relaxed structure and formation energy", "method": {"name": "r²SCAN+rVV10", "program": "dft"}, "notes": ["A learned potential took the relaxation's first steps, and DFT finished it. No distortion of lower symmetry was looked for, except any that an order of spins or orbitals brings, so the crystal may be unstable against one.", "The hull is built from a list of measured and predicted phases of these elements, in the same method. Most of those were relaxed by a learned potential and then loosely by DFT, which in a few left the potential's cell as it was.", "In our tests the cohesive energies of 22 transition metals missed by 0.4 eV per atom on average, and a compound carries its elements' errors in proportion.", "The density takes Tc's mass number as 98.", "The formation energy is relative to bcc Rb, hcp Tc and Cl₂ molecules.", "Our list of phases has no other structure of this formula, so none was compared.", "The relaxed crystal is itself among the listed phases, one from the Materials Project.", "Technetium has no stable isotope, so this crystal is radioactive.", "Its gap is called direct or indirect in the zone of the magnetic cell, which is twice as large as the crystal's primitive cell and folds its bands.", "Without a U, the gap in r²SCAN+rVV10 of a compound with moments on an open d shell can be several times too narrow.", "r²SCAN+rVV10 can choose the wrong magnetic order, or give one to a crystal that really has none."], "structure": {"cell": {"a": 9.867}, "sites": [["Rb", "8c", 0.25, 0.25, 0.25], ["Tc", "4a", 0, 0, 0], ["Cl", "24e", 0.2394, 0, 0]], "relaxed_in": "r²SCAN+rVV10", "before_relaxation": {"source": "a calculated one from the Materials Project", "space_group": "Fm-3m", "cell": {"a": 10.014}, "sites": [["Rb", "8c", 0.25, 0.25, 0.25], ["Tc", "4a", 0, 0, 0], ["Cl", "24e", 0.2361, 0, 0]]}}, "values": {"formation_energy_eV_per_atom": -1.752, "energy_above_hull_meV_per_atom": 0, "cohesive_energy_eV_per_atom": 3.55, "band_gap_eV": 1.93, "gap_is_direct": false, "least_direct_gap_eV": 2.12, "density_g_per_cm3": 3.33, "volume_Å3_per_atom": 26.68, "magnetic_order": "antiferromagnetic", "kind_of_order_is_decided_in_this_method": true, "net_moment_μB_per_formula_unit": 0.0, "dimensions_of_bonding": 3, "is_polar": false, "nearest_neighbours_Å": {"Tc–Cl": 2.36, "Rb–Cl": 3.49}, "neighbours": {"Rb": "12 Cl at 3.49 Å [RbCl₁₂ cuboctahedron]", "Tc": "6 Cl at 2.36 Å [TcCl₆ octahedron]", "Cl": "1 Tc at 2.36 Å and 4 Rb at 3.49 Å"}, "lowest_mixture_of_other_formulas": [{"formula": "TcCl4", "space_group": "Pbca", "share_of_atoms": 0.556, "formation_energy_eV_per_atom": -1.039, "structure_is_from": "the Materials Project"}, {"formula": "RbCl", "space_group": "Pm-3m", "share_of_atoms": 0.444, "formation_energy_eV_per_atom": -2.282, "structure_is_from": "the Materials Project"}], "energy_above_that_mixture_meV_per_atom": -160}, "notes_on_the_results": {"notes": ["The RbCl in the mixture lies 5 meV per atom below its usual form, which is in space group Fm-3m (COD 9009736)."], "on_the_method": {"known_error": "On compounds with a large volume per atom in our tests, it missed measured formation enthalpies by 0.06 eV per atom and volumes by 1.7% on average. Its competing phases and elements may have used any of our builds. Put on one zero, their energies agreed within 0.13 meV per atom in nine of ten, but about one magnetic run in fifty ended in another state."}}, "run_times": {"relaxation_and_ground_state": ["The learned potential PET-MAD, first guess at the structure, which DFT may not use (9 atoms): 23 s on 4 vCPUs (Intel Xeon).", "r²SCAN+rVV10 single point, 8 runs: from 2 s (9 atoms, 3×3×3 k-mesh, light settings) to 29 s (18 atoms, 108 k-points, spin-polarised) on 4 vCPUs, summing to 81 s.", "r²SCAN+rVV10 relaxation (9 atoms, 4×4×4 k-mesh, spin-polarised, 5 steps): 13 s on 16 vCPUs (AMD EPYC).", "r²SCAN+rVV10 single point with band energies (18 atoms, 108 k-points, bands at 34 k-points, spin-polarised): 25 s on 16 vCPUs (AMD EPYC).", "r²SCAN+rVV10 single point with band energies (18 atoms, 108 k-points, bands at 19 k-points, spin-polarised): 3 s on one H100 GPU.", "Together these used 17 vCPU-minutes and 3 s of an H100."]}}